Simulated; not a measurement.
{"formula": "SmMnO3", "space_group": "Pnma", "property": "shifts of the vibrations at Γ with pressure", "method": {"name": "harmonic modes at Γ, from force constants by displacements in r²SCAN+U, in cells with 1% less and more volume, with the shape and atoms relaxed, in the same magnetic order", "program": "Our DFT code, with our own scripts for the modes and their slopes", "known_error": "We haven't tested a magnet's slopes against measurement, but in 14 insulators without moments, half of 62 measured slopes, all under 10 cm⁻¹ per GPa, were met within 0.4."}, "notes": ["A Grüneisen parameter is −d ln ν/d ln V, and a slope is that times the frequency over the bulk modulus, both at zero pressure and 0 K.", "In our tests, two codes' Grüneisen parameters differed by up to 0.15 for lines above 170 cm⁻¹, and mostly by up to 0.4 for those from 90 to 150, and none under 90 was compared. For a line near 90 cm⁻¹ that pressure softens fast, they were −5.9 and −4.4.", "Polar modes are taken at their transverse frequencies.", "Our tests of these vibrations against measurement had no crystal with a partly filled 4f shell in the core.", "The remaining notes are on the crystal's structure and ground state.", "Sm is calculated as trivalent, with its 4f electrons held in the core, so their moment and levels are left out. Its PAW file is pslibrary's, regenerated with an added f projector that was set by agreement with VASP.", "Sm's empty 4f level may really lie below the conduction band, and narrow the gap.", "In our tests on oxides, the gap in r²SCAN with a U missed measured ones by 0.5 eV on average, and was about as often too wide as too narrow.", "r²SCAN+U can choose the wrong magnetic order, or give one to a crystal that really has none."], "values": {"highest_mode_slope_cm-1_per_GPa": 4.0, "highest_mode_gruneisen_parameter": 1.03, "least_gruneisen_parameter_of_modes_from_50_cm-1": -0.99, "modes": [{"frequency_cm-1": 90, "symmetry": "Au", "allowed_in": "neither Raman nor infrared", "gruneisen_parameter": 3.2, "slope_cm-1_per_GPa": 1.8, "kinetic_energy_and_motion": "Sm 85%"}, {"frequency_cm-1": 104, "symmetry": "B3u", "allowed_in": "infrared", "gruneisen_parameter": 3.3, "slope_cm-1_per_GPa": 2.1, "kinetic_energy_and_motion": "Sm 76%, Mn 19%"}, {"frequency_cm-1": 114, "symmetry": "Ag", "allowed_in": "Raman", "gruneisen_parameter": 0.7, "slope_cm-1_per_GPa": 0.5, "kinetic_energy_and_motion": "Sm 96%"}, {"frequency_cm-1": 115, "symmetry": "B2g", "allowed_in": "Raman", "gruneisen_parameter": 1.1, "slope_cm-1_per_GPa": 0.8, "kinetic_energy_and_motion": "Sm 98%"}, {"frequency_cm-1": 120, "symmetry": "B1u", "allowed_in": "infrared", "gruneisen_parameter": 2.3, "slope_cm-1_per_GPa": 1.7, "kinetic_energy_and_motion": "Sm 74%, Mn 22%"}, {"frequency_cm-1": 143, "symmetry": "Ag", "allowed_in": "Raman", "gruneisen_parameter": 1.6, "slope_cm-1_per_GPa": 1.4, "kinetic_energy_and_motion": "Sm 95%"}, {"frequency_cm-1": 145, "symmetry": "B3g", "allowed_in": "Raman", "gruneisen_parameter": 1.7, "slope_cm-1_per_GPa": 1.5, "kinetic_energy_and_motion": "Sm 98%"}, {"frequency_cm-1": 166, "symmetry": "B2g", "allowed_in": "Raman", "gruneisen_parameter": 1.0, "slope_cm-1_per_GPa": 1.0, "kinetic_energy_and_motion": "Sm 98%"}, {"frequency_cm-1": 167, "symmetry": "B1g", "allowed_in": "Raman", "gruneisen_parameter": 1.1, "slope_cm-1_per_GPa": 1.1, "kinetic_energy_and_motion": "Sm 94%"}, {"frequency_cm-1": 173, "symmetry": "B2u", "allowed_in": "infrared", "gruneisen_parameter": 1.75, "slope_cm-1_per_GPa": 1.9, "kinetic_energy_and_motion": "Mn 59%, Sm 28%"}, {"frequency_cm-1": 177, "symmetry": "Au", "allowed_in": "neither Raman nor infrared", "gruneisen_parameter": 1.68, "slope_cm-1_per_GPa": 1.9, "kinetic_energy_and_motion": "Mn 59%, O 40%"}, {"frequency_cm-1": 185, "symmetry": "B1u", "allowed_in": "infrared", "gruneisen_parameter": 2.1, "slope_cm-1_per_GPa": 2.4, "kinetic_energy_and_motion": "Sm 38%, Mn 35%, O 27%"}, {"frequency_cm-1": 187, "symmetry": "B2u", "allowed_in": "infrared", "gruneisen_parameter": 1.68, "slope_cm-1_per_GPa": 2.0, "kinetic_energy_and_motion": "Mn 56%, O 34%"}, {"frequency_cm-1": 200, "symmetry": "Au", "allowed_in": "neither Raman nor infrared", "gruneisen_parameter": 2.11, "slope_cm-1_per_GPa": 2.6, "kinetic_energy_and_motion": "Mn 79%"}, {"frequency_cm-1": 202, "symmetry": "B3u", "allowed_in": "infrared", "gruneisen_parameter": 1.2, "slope_cm-1_per_GPa": 1.5, "kinetic_energy_and_motion": "Mn 52%, Sm 39%"}, {"frequency_cm-1": 229, "symmetry": "B1u", "allowed_in": "infrared", "gruneisen_parameter": 3.86, "slope_cm-1_per_GPa": 5.5, "kinetic_energy_and_motion": "Mn 69%, O 17%; stretches Mn–O"}, {"frequency_cm-1": 259, "symmetry": "B3u", "allowed_in": "infrared", "gruneisen_parameter": 2.8, "slope_cm-1_per_GPa": 4.5, "kinetic_energy_and_motion": "Mn 48%, O 44%; stretches Mn–O"}, {"frequency_cm-1": 262, "symmetry": "Au", "allowed_in": "neither Raman nor infrared", "gruneisen_parameter": 2.29, "slope_cm-1_per_GPa": 3.8, "kinetic_energy_and_motion": "Mn 67%, O 32%"}, {"frequency_cm-1": 263, "symmetry": "B1g", "allowed_in": "Raman", "gruneisen_parameter": 1.0, "slope_cm-1_per_GPa": 1.6, "kinetic_energy_and_motion": "O 99%"}, {"frequency_cm-1": 273, "symmetry": "Ag", "allowed_in": "Raman", "gruneisen_parameter": 0.91, "slope_cm-1_per_GPa": 1.6, "kinetic_energy_and_motion": "O 95%"}, {"frequency_cm-1": 278, "symmetry": "B2u", "allowed_in": "infrared", "gruneisen_parameter": 3.11, "slope_cm-1_per_GPa": 5.4, "kinetic_energy_and_motion": "Mn 62%, O 38%; stretches Mn–O"}, {"frequency_cm-1": 284, "symmetry": "B3u", "allowed_in": "infrared", "gruneisen_parameter": 1.39, "slope_cm-1_per_GPa": 2.5, "kinetic_energy_and_motion": "Mn 45%, O 44%"}, {"frequency_cm-1": 295, "symmetry": "B2g", "allowed_in": "Raman", "gruneisen_parameter": 0.29, "slope_cm-1_per_GPa": 0.5, "kinetic_energy_and_motion": "O 99%"}, {"frequency_cm-1": 303, "symmetry": "B1u", "allowed_in": "infrared", "gruneisen_parameter": 0.8, "slope_cm-1_per_GPa": 1.5, "kinetic_energy_and_motion": "O 67%, Mn 23%"}, {"frequency_cm-1": 307, "symmetry": "Ag", "allowed_in": "Raman", "gruneisen_parameter": 0.58, "slope_cm-1_per_GPa": 1.1, "kinetic_energy_and_motion": "O 100%"}, {"frequency_cm-1": 317, "symmetry": "B3u", "allowed_in": "infrared", "gruneisen_parameter": 0.71, "slope_cm-1_per_GPa": 1.4, "kinetic_energy_and_motion": "O 88%"}, {"frequency_cm-1": 323, "symmetry": "B1u", "allowed_in": "infrared", "gruneisen_parameter": 1.13, "slope_cm-1_per_GPa": 2.3, "kinetic_energy_and_motion": "O 86%"}, {"frequency_cm-1": 326, "symmetry": "B3g", "allowed_in": "Raman", "gruneisen_parameter": 0.28, "slope_cm-1_per_GPa": 0.6, "kinetic_energy_and_motion": "O 99%"}, {"frequency_cm-1": 329, "symmetry": "B2g", "allowed_in": "Raman", "gruneisen_parameter": 1.08, "slope_cm-1_per_GPa": 2.2, "kinetic_energy_and_motion": "O 99%"}, {"frequency_cm-1": 330, "symmetry": "Au", "allowed_in": "neither Raman nor infrared", "gruneisen_parameter": 0.72, "slope_cm-1_per_GPa": 1.5, "kinetic_energy_and_motion": "O 74%, Mn 26%"}, {"frequency_cm-1": 338, "symmetry": "B1g", "allowed_in": "Raman", "gruneisen_parameter": 1.26, "slope_cm-1_per_GPa": 2.7, "kinetic_energy_and_motion": "O 97%"}, {"frequency_cm-1": 339, "symmetry": "B2u", "allowed_in": "infrared", "gruneisen_parameter": 1.05, "slope_cm-1_per_GPa": 2.2, "kinetic_energy_and_motion": "O 59%, Mn 39%"}, {"frequency_cm-1": 344, "symmetry": "B3g", "allowed_in": "Raman", "gruneisen_parameter": -0.99, "slope_cm-1_per_GPa": -2.1, "kinetic_energy_and_motion": "O 99%; stretches Mn–O"}, {"frequency_cm-1": 351, "symmetry": "B3u", "allowed_in": "infrared", "gruneisen_parameter": 1.4, "slope_cm-1_per_GPa": 3.1, "kinetic_energy_and_motion": "O 54%, Mn 44%"}, {"frequency_cm-1": 357, "symmetry": "Ag", "allowed_in": "Raman", "gruneisen_parameter": 1.52, "slope_cm-1_per_GPa": 3.4, "kinetic_energy_and_motion": "O 97%"}, {"frequency_cm-1": 369, "symmetry": "B2u", "allowed_in": "infrared", "gruneisen_parameter": 1.04, "slope_cm-1_per_GPa": 2.4, "kinetic_energy_and_motion": "O 71%, Mn 28%"}, {"frequency_cm-1": 379, "symmetry": "Au", "allowed_in": "neither Raman nor infrared", "gruneisen_parameter": 1.14, "slope_cm-1_per_GPa": 2.7, "kinetic_energy_and_motion": "O 83%, Mn 15%"}, {"frequency_cm-1": 399, "symmetry": "B1u", "allowed_in": "infrared", "gruneisen_parameter": 0.82, "slope_cm-1_per_GPa": 2.0, "kinetic_energy_and_motion": "Mn 75%, O 23%"}, {"frequency_cm-1": 431, "symmetry": "B3g", "allowed_in": "Raman", "gruneisen_parameter": 0.81, "slope_cm-1_per_GPa": 2.2, "kinetic_energy_and_motion": "O 100%"}, {"frequency_cm-1": 452, "symmetry": "B1u", "allowed_in": "infrared", "gruneisen_parameter": 0.61, "slope_cm-1_per_GPa": 1.7, "kinetic_energy_and_motion": "O 85%"}, {"frequency_cm-1": 454, "symmetry": "B2g", "allowed_in": "Raman", "gruneisen_parameter": 1.32, "slope_cm-1_per_GPa": 3.8, "kinetic_energy_and_motion": "O 99%"}, {"frequency_cm-1": 454, "symmetry": "B1g", "allowed_in": "Raman", "gruneisen_parameter": 1.15, "slope_cm-1_per_GPa": 3.3, "kinetic_energy_and_motion": "O 100%; stretches Mn–O"}, {"frequency_cm-1": 468, "symmetry": "Ag", "allowed_in": "Raman", "gruneisen_parameter": 0.72, "slope_cm-1_per_GPa": 2.1, "kinetic_energy_and_motion": "O 100%; stretches Mn–O"}, {"frequency_cm-1": 482, "symmetry": "B3u", "allowed_in": "infrared", "gruneisen_parameter": 0.68, "slope_cm-1_per_GPa": 2.0, "kinetic_energy_and_motion": "O 92%"}, {"frequency_cm-1": 489, "symmetry": "Ag", "allowed_in": "Raman", "gruneisen_parameter": 0.72, "slope_cm-1_per_GPa": 2.2, "kinetic_energy_and_motion": "O 100%"}, {"frequency_cm-1": 499, "symmetry": "B1u", "allowed_in": "infrared", "gruneisen_parameter": 0.57, "slope_cm-1_per_GPa": 1.8, "kinetic_energy_and_motion": "O 96%"}, {"frequency_cm-1": 510, "symmetry": "B2g", "allowed_in": "Raman", "gruneisen_parameter": 0.61, "slope_cm-1_per_GPa": 2.0, "kinetic_energy_and_motion": "O 100%"}, {"frequency_cm-1": 514, "symmetry": "B3u", "allowed_in": "infrared", "gruneisen_parameter": 1.12, "slope_cm-1_per_GPa": 3.6, "kinetic_energy_and_motion": "O 70%, Mn 29%; stretches Mn–O"}, {"frequency_cm-1": 527, "symmetry": "B2u", "allowed_in": "infrared", "gruneisen_parameter": 1.33, "slope_cm-1_per_GPa": 4.4, "kinetic_energy_and_motion": "O 76%, Mn 24%; stretches Mn–O"}, {"frequency_cm-1": 532, "symmetry": "Au", "allowed_in": "neither Raman nor infrared", "gruneisen_parameter": 1.39, "slope_cm-1_per_GPa": 4.7, "kinetic_energy_and_motion": "O 71%, Mn 29%; stretches Mn–O"}, {"frequency_cm-1": 557, "symmetry": "B1u", "allowed_in": "infrared", "gruneisen_parameter": 1.08, "slope_cm-1_per_GPa": 3.8, "kinetic_energy_and_motion": "O 77%, Mn 22%; stretches Mn–O"}, {"frequency_cm-1": 559, "symmetry": "B3u", "allowed_in": "infrared", "gruneisen_parameter": 0.84, "slope_cm-1_per_GPa": 2.9, "kinetic_energy_and_motion": "O 76%, Mn 24%; stretches Mn–O"}, {"frequency_cm-1": 561, "symmetry": "Au", "allowed_in": "neither Raman nor infrared", "gruneisen_parameter": 1.64, "slope_cm-1_per_GPa": 5.8, "kinetic_energy_and_motion": "O 87%; stretches Mn–O"}, {"frequency_cm-1": 570, "symmetry": "B2g", "allowed_in": "Raman", "gruneisen_parameter": 0.58, "slope_cm-1_per_GPa": 2.1, "kinetic_energy_and_motion": "O 100%; stretches Mn–O"}, {"frequency_cm-1": 571, "symmetry": "B2u", "allowed_in": "infrared", "gruneisen_parameter": 1.7, "slope_cm-1_per_GPa": 6.1, "kinetic_energy_and_motion": "O 89%; stretches Mn–O"}, {"frequency_cm-1": 585, "symmetry": "B3g", "allowed_in": "Raman", "gruneisen_parameter": 0.25, "slope_cm-1_per_GPa": 0.9, "kinetic_energy_and_motion": "O 100%; stretches Mn–O"}, {"frequency_cm-1": 616, "symmetry": "B1g", "allowed_in": "Raman", "gruneisen_parameter": 1.03, "slope_cm-1_per_GPa": 4.0, "kinetic_energy_and_motion": "O 98%; stretches Mn–O"}], "bulk_modulus_GPa": 159, "percent_change_of_axes_for_1_percent_of_volume": {"a": 0.56, "b": 0.14, "c": 0.3}}, "measured": ["Measured: bulk modulus 149 GPa (orthorhombic perovskite, 300 K, synchrotron powder XRD in diamond anvil cell)."], "structure": {"cell": {"a": 5.867, "b": 7.503, "c": 5.365}, "sites": [["Sm", "4c", 0.0781, 0.25, 0.4833], ["Mn", "4a", 0, 0, 0], ["O", "4c", 0.4709, 0.25, 0.6004], ["O", "8d", 0.1785, 0.5492, 0.7087]], "relaxed_in": "r²SCAN+U (U = 1.7 eV on Mn)", "starting_structure": "a measured one from the Crystallography Open Database"}, "ground_state": {"method": "r²SCAN+U", "program": "our DFT code", "energy_above_hull_meV_per_atom": 0, "magnetic_order_without_4f_moments": "ferromagnetic"}, "notes_on_the_results": {"notes": ["A separate calculation of its harmonic spectrum, by frozen waves, found no imaginary mode at its own wavevectors.", "The remaining notes are on the crystal's structure and ground state.", "The gap depends on the magnetic order: on the k-points of the final runs in r²SCAN+U, an order with opposed spins at +4.5 meV per Mn has a gap about 1.0 eV wider than the given order's."]}, "run_times": {"this_property": ["Our DFT code, r²SCAN+U relaxation in a fixed cell, 6 runs (20 atoms, 160 k-points, spin-polarised): from 19 s (1 step) to 41 s (4 steps) on 16 vCPUs (AMD EPYC), summing to 3.1 min.", "Our DFT code, r²SCAN+U finite-difference Γ-point phonons with their ground state, 3 runs (20 atoms, 160 k-points, spin-polarised): 19 to 24 min each on 16 vCPUs (Intel Xeon), summing to 63 min.", "Together these used 18 vCPU-hours."]}}